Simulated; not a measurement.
{"property": "adsorption energy", "adsorbate": "H2O", "adsorbate_name": "water", "adsorbate_formula": "H2O", "surface": "a free monolayer of MoS₂", "series": ["Adsorption of the hydrides of C, N, O and F on a free monolayer of MoS₂, changing the element", "Adsorption of the hydrides of group 16 on a free monolayer of MoS₂, changing the element", "Adsorption of water and the alcohols, ROH, on a free monolayer of MoS₂, changing the group R", "Adsorption of OHx on a free monolayer of MoS₂, changing the number of H", "Adsorption of oxidants on a free monolayer of MoS₂, changing the oxidant", "Adsorption of H2O on layered materials, changing the material"], "definition": "The energy of the slab with one adsorbate, less those of the relaxed clean slab and the free adsorbate, so that a negative one means binding. It has no zero-point, thermal or spin–orbit term.", "method": "Plane-wave PAW DFT, with a dipole correction and Gaussian smearing of 0.01 eV, extrapolated to none. r²SCAN+rVV10 relaxed the slabs at a cutoff of 570 eV with a shifted 2×2 mesh. rev-vdW-DF2, RPBE-D3, HSE06-D3 and ωB97M-V are self-consistent single points on those structures, at 510 eV (570 for ωB97M-V). D3 is the dftd3 library's, with zero damping for RPBE and Becke–Johnson damping for HSE06. The free adsorbate is in a box, at Γ. The DFT code's cutoffs are the middle of a smooth edge, and its single points have its search for lower electronic states. The slab's runs have no spin, and that with the adsorbate was tested for a magnetic state.", "slab": "The sheet has the bulk crystal's lattice, and one atom is held so that it can't drift. Its cell has 32 S and 16 Mo, and one adsorbate on one side, which is 0.72 per nm².", "search": "The learned potential PET-MAD with D3 and another learned potential proposed poses from 208 starts and 48 further moves. DFT took a few steps in 10 trials, and went on to relax 4. The search was for the whole molecule, and didn't look for its reactions, whose products may lie much lower. Starts were put in contact, so a barrier may lie between the gas and a structure here.", "known_errors": "Against 9 measured energies of hydrocarbons, N₂ and CO on graphite or graphene, r²SCAN+rVV10 passed our check. It missed them by 0.01 eV on average (3% of their mean), and changes between like cases by 0.02 eV (7%). The other methods' errors in the energies were 6% in rev-vdW-DF2 and 6% in RPBE-D3. No other layered crystal was checked, so this case counts as unchecked. In 76 adsorptions of molecules on silicon and, less often, its oxide and nitride, mostly weak ones, the mean differences from our values corrected to CCSD(T) were 8% (0.05 eV) for r²SCAN+rVV10, 10% for rev-vdW-DF2, 12% for ωB97M-V, 15% for RPBE-D3 and 17% for HSE06-D3. In 70 random cases, two searches that were at least as thorough as this one differed by over 0.05 eV in five (by up to 1.2 eV, or about 50%), and in a sixth only one of them found a minimum with the molecule whole. So a lower structure is missed in a few per cent or more. In 25 cases, 1.3 to 2 times the area moved the energy by 0.02 eV on average (1%), and 0.19 at most. In 27 cases on nine crystalline faces, a slab half as thick again moved it by 0.01 eV on average (1%) and 0.08 at most, but on rutile TiO₂(110) the thickness moved it by up to 0.3 eV (12%).", "adsorption_energy_eV": {"r²SCAN+rVV10": -0.14, "rev-vdW-DF2": -0.13, "RPBE-D3": -0.14, "HSE06-D3": -0.16, "ωB97M-V": -0.14}, "agreement": "The 5 functionals agree on the sign. They span 0.03 eV, or 21% of r²SCAN+rVV10's value.", "in_r²SCAN+rVV10": {"geometry": {"about": "A bond here is a distance within 0.4 Å of the sum of two covalent radii, or 0.3 Å with H.", "binding": "No atom of it is within bonding distance of the surface, and it has no ordinary hydrogen bond.", "pair_that_comes_nearest_to_a_bond_ang": {"adsorbate H to surface S": 2.79}, "height_of_its_lowest_O_over_the_outermost_S_ang": 2.91, "its_most_changed_bonds_free_and_adsorbed_ang": {"O–H": [[0.96, 0.962], [0.96, 0.962]]}, "largest_move_in_the_slab_but_for_H_ang": {"S": 0.01}, "shortest_distance_to_its_periodic_images_ang": 11.18}, "parts_of_the_energy_eV": {"straining_the_slab": 0.0, "straining_the_adsorbate": 0.0, "joining_the_two_in_those_shapes": -0.14}, "rVV10's_term_within_the_whole_eV": -0.08, "bader_charges_e": {"net_on_the_adsorbate's_atoms": 0.0}, "dipole_of_the_free_adsorbate_debye": 1.84, "shift_of_the_vacuum_level_on_adsorption_eV": 0.23, "vibrations": {"about": "Harmonic and unscaled. The slab is fixed. Modes against the surface are rough, and those under 100 cm⁻¹ aren't listed.", "free_per_cm": [3914, 3808, 1639], "adsorbed_per_cm": [3877, 3778, 1634, 142], "change_of_zero_point_energy_on_adsorption_eV": 0.02}, "other_relaxed_structures": [{"binding": "No atom of it is within bonding distance of the surface. It donates 1 hydrogen bond.", "energy_from_the_same_zero_eV": -0.14}], "structure": {"about": "In Å, from the slab's nearest atom, with z along the outward normal.", "cell_ang": [[12.693, 0.0, 0.0], [-6.346, 10.992, 0.0], [0.0, 0.0, 20.0]], "adsorbate": ["O -1.63 -0.90 2.91", "H -1.56 -1.82 2.64", "H -0.80 -0.50 2.62"], "nearest_atoms_of_the_slab": ["S 0.00 0.00 0.00", "S -1.59 -2.75 0.00", "S -3.18 0.00 0.00", "S 1.58 -2.75 0.00", "S -1.59 2.74 0.00", "S -4.76 -2.75 0.00", "Mo 0.00 -1.83 -1.55", "Mo -1.59 0.91 -1.55", "Mo -3.18 -1.83 -1.55", "S 3.17 0.00 0.00"]}}, "orbital_levels_from_the_vacuum_eV": {"about": "A thin slab's edges differ from a thick crystal's, and may be those of either face. An empty level within 1.2 eV of the vacuum is left out.", "r²SCAN+rVV10": {"clean_slab_over_the_whole_zone": {"highest_filled": -6.16, "lowest_empty": -4.4}, "free_adsorbate": {"highest_filled": -7.59}, "clean_slab_on_the_mesh": {"highest_filled": -6.19, "lowest_empty": -4.34}, "with_the_adsorbate_on_the_mesh": {"highest_filled": -6.41, "lowest_empty": -4.56, "shares_of_those_on_the_adsorbate": [0.01, 0.0]}}, "HSE06": {"clean_slab_over_the_whole_zone": {"highest_filled": -6.38, "lowest_empty": -4.23}, "free_adsorbate": {"highest_filled": -8.68}, "clean_slab_on_the_mesh": {"highest_filled": -6.44, "lowest_empty": -4.16}, "with_the_adsorbate_on_the_mesh": {"highest_filled": -6.68, "lowest_empty": -4.4, "shares_of_those_on_the_adsorbate": [0.0, 0.0]}}}, "runs_below": "They are those on the slab with its adsorbate, and any that ran out of memory. The references' had like inputs, and are left out with their warnings. The first steps were stopped after six on purpose, which the DFT code can call a failure.", "run_times": ["relaxations with a learned potential, and not DFT, 2 runs (51 atoms): 2 to 38 s each on one shared H100.", "anneals by molecular dynamics, and relaxations with a learned potential, and not DFT (51 atoms): 39 s on one shared H100.", "search for poses with the learned potential PET-MAD-S 1.6.0 and D3 (51 atoms): 340 s on 16 vCPUs (AMD EPYC).", "r²SCAN+rVV10 first steps from several poses in the DFT code, 3 runs (51 atoms): 138 to 273 s each on 8 vCPUs (AMD EPYC).", "r²SCAN+rVV10 relaxation, 4 runs (51 atoms): 29 to 39 s each on 8 vCPUs (AMD EPYC).", "r²SCAN+rVV10 forces at displaced structures, for vibrations, in the DFT code (51 atoms): 429 s on 8 vCPUs (AMD EPYC).", "r²SCAN+rVV10 single point, 3 runs (51 atoms): 398 to 441 s each on 8 vCPUs (AMD EPYC).", "rev-vdW-DF2 and RPBE single points (51 atoms): 38 s on 8 vCPUs (AMD EPYC).", "HSE06 single point (51 atoms): 28 s on one H200.", "ωB97M-V single point (51 atoms): 36 s on one H100."]}